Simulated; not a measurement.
{"formula": "NpC", "space_group": "R-3m", "property": "orbital make-up of the electronic states", "method": {"name": "r²SCAN, with Löwdin's projections of the states", "program": "our DFT code", "known_error": "In our tests on 61 crystals, our DFT code and VASP agreed within 0.05 eV on a centre and 1 point on a share nine times in ten, but another choice of orbitals often changes a share by 10 to 60% of itself, and typically moves a centre by 0.1 eV, or by 0.3 for an early metal's d and 0.7 for a metal's p."}, "notes": ["Our DFT code projects the states on free atoms' orbitals, made orthogonal by Löwdin's method, and our own script averages over energy, so counts and shares are approximate.", "A shell's centre is the mean energy of the middle 80% of its filled states, over all its element's atoms, and its marks are the means around their 10% and 90% points. Its count includes its share of the bonds, so a formally empty shell has one too.", "Energies are from the Fermi level, and states are counted down to −12 eV, or −17 for Np 6d and C 2p. A shell may have gaps between its marks, so its centre is a mean and needn't be a level. Weight in a distant band can pull a mark far out, and the centre too.", "In reality the 5f states of Np are much changed by spin–orbit coupling and by correlation, which are left out, so their figures are only a rough guide.", "Densities of states are of both spins, and are converged to about 5%, except beside narrow peaks and in dips. Those at the Fermi level are averaged over about 0.1 eV, so beside a steep edge they take in its tail.", "The rest of the states lies in shells that aren't named, such as most elements' outer s, or in no orbital, as between the atoms. Most metals' empty p shells aren't projected on, so their neighbours' counts and shares take in part of that weight.", "The d shell of Np is wide enough to take in part of the neighbours' states, so its weight in the filled states and at the Fermi level can be too high.", "The remaining notes are on the crystal's structure and ground state.", "A partly filled 5f shell has several states in r²SCAN, and a calculation can end in one that is up to 0.1 eV per atom above the lowest, with another gap and another ranking of the magnetic orders. In our tests, r²SCAN's volumes for metals with moments on uranium, plutonium or americium ran from 6% too small to 15% too large. An order of the 5f electrons can distort a crystal far more here than it really does: in our tests it strained a cubic one by 3.5%.", "The ground state's moments on neptunium are the spins alone, without the orbital moments that spin–orbit coupling brings. The real moments on neptunium, and their order, may be quite different, and in many such metals they vanish.", "DFT can miss strong correlation in the 5f bands of neptunium, so the real states at the Fermi level may be quite different.", "r²SCAN can give a metal moments that are too large, or that the real one lacks, and can choose the wrong order."], "caution": "The crystal's structure or ground state is in some doubt; see the notes after the results.", "values": {"filled_shells": {"Np 6d": {"electrons_per_atom": 2.4, "centre_eV": null, "lower_mark_eV": null, "upper_mark_eV": -0.7}, "Np 5f": {"electrons_per_atom": 3.7, "centre_eV": -1.11, "lower_mark_eV": -2.4, "upper_mark_eV": -0.5}, "C 2p": {"electrons_per_atom": 2.9, "centre_eV": -1.93, "lower_mark_eV": -3.4, "upper_mark_eV": -0.7}}, "states_at_the_fermi_level_per_eV_per_atom": 0.67, "mean_states_per_eV_per_atom_in_ranges_from_the_fermi_level": {"−1.5 to 0 eV": 1.62, "−0.3 to 0 eV": 0.58, "0 to 0.3 eV": 0.86, "0 to 1.5 eV": 1.55}, "shares_at_the_fermi_level_percent": {"Np 5f": 62, "C 2p": 19, "Np 6d": 15, "the rest": 4}, "states_at_the_fermi_level_per_eV_per_atom_of_its_element": {"Np 6d": 0.2, "Np 5f": 0.83, "C 2p": 0.25}}, "structure": {"cell": {"a": 3.494, "c": 9.084}, "sites": [["Np", "3a", 0, 0, 0], ["C", "3b", 0, 0, 0.5]], "relaxed_in": "r²SCAN", "starting_structure": "a calculated one from the Materials Project"}, "ground_state": {"method": "r²SCAN", "program": "our DFT code", "energy_above_hull_meV_per_atom": 116, "magnetic_order": "ferromagnetic", "kind_of_order_is_decided_in_this_method": false}, "notes_on_the_results": {"notes": ["Part of Np 6d lies far down, among the s bands, which pull its lower mark down to −9.3 eV, and can pull its centre too, which comes out at −3.00 eV, so neither is given as a value.", "Within 1.5 eV of the Fermi level the density of states, per eV and atom and averaged over about 0.1 eV, is highest (2.87) at −0.90 eV. It stays above half of that from −1.33 to −0.58 eV. Within 1.5 eV of the Fermi level it is lowest (0.56) at −0.10 eV.", "The remaining notes are on the crystal's structure and ground state.", "The crystal's relaxation began in space group Fm-3m with 2 atoms in the primitive cell, and didn't keep that symmetry.", "The magnetic order is undecided, since an order that lay near or below parallel spins in rougher runs has no final run on this structure.", "Spin–orbit coupling takes the ground state's density of states at the Fermi level from 0.67 to 0.88 per eV per atom. So large a change may come from a sharp peak, and is then unreliable."]}, "run_times": {"this_property": ["Our DFT code, r²SCAN single point with density of states (8 atoms, 12×12×12 k-mesh, 22×22×22 k-mesh for the density of states, spin-polarised): 1.7 min on 16 vCPUs (AMD EPYC)."]}}